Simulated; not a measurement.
{"material": "amorphous La₀.₇Si₀.₃O₁.₄₁N₀.₁₆ on GaN", "family": "amorphous insulators on GaN and silicon carbide", "design": {"channel": "GaN", "host": "La", "guest": "Si", "share": 0.3, "nitrogen": 0.1}, "what": "one cell of amorphous La₀.₇Si₀.₃O₁.₄₁N₀.₁₆", "formula": "La28N6O57Si12", "method": "Quenched from the melt with the learned potential PET-MAD, which also gave the vibrations, and relaxed with its cell in r²SCAN (our DFT code). The gap with vibrations is from one snapshot, so its difference from the gap at rest is noisy. A gap is at Γ. It passes over one filled level for every 20 anions, and up to as many empty ones that are spread over fewer than ten atoms. The optical permittivity is from r²SCAN in VASP.", "check_against_measurements": {"summary": "Barriers for holes were compared with 18 photoemission values from three groups, mostly of simple oxides on GaN. A change of insulator within one group's values was 0.63 eV off, against 1.03 eV for predicting no change, but among the metal oxides alone it was hardly better than predicting no change. Barriers for electrons failed the same check (1.6 eV off, no better than no change), and oxynitrides, the interface's own dipole and the other properties are unchecked.", "properties": {"barrier for holes": {"bar": "missed, with an error in a change of 0.63 eV, where 0.5 was allowed and predicting no change gives 1.03", "least_change_taken_as_resolved": "0.65 eV"}}, "failed": {"barrier for electrons": "an error in a change of 1.63 eV, against a bar of 0.50 and 1.60 for predicting no change"}}, "known_limit": "Against 12 measured cases on GaN and SiC, ten of this method's conduction edges were within about 0.8 eV, as often high as low. MgO's was about 3 eV too low, and that of an oxide of Al and Ti 1.5 eV too high. So a change in the barrier for electrons between insulators was no better than predicting none.", "caveats": ["By our own rule, a cell is partly crystallised if its cations' strongest Bragg peak is over half a perfect crystal's. Glassy ones have 0.15 to 0.4 of it, and some lie between.", "The hybrid's gaps of these glasses can miss those of real films by about 2 eV either way. Silica's is 9.9 eV against a measured 8.9 (Afanas'ev and Stesmans, 2000), and MgO's barriers on GaN are 2.3 eV for holes and 0.1 for electrons, against a measured 1.2 and 2.8 (Supardan and colleagues, 2019)."], "quench_ps": 13.8, "partly_crystallised": false, "density_g_cm3": 5.296, "optical_permittivity_zz": 3.729, "gap_ev": {"r2scan": 3.491, "hse06": 4.415, "dielectric_dependent_pbe0": 5.297, "dielectric_dependent_pbe0_with_vibrations": 4.895}, "cations": {"La": {"anions_around": 6.75, "median_bond_angstrom": 2.524}, "Si": {"anions_around": 4.0, "median_bond_angstrom": 1.647}}, "largest_force_left_ev_angstrom": 0.036, "structure_from_learned_potential": {"lattice_angstrom": [[11.817, 0.0, 0.0], [0.0, 11.817, 0.0], [0.0, 0.0, 11.817]], "sites_fractional": [["La", 0.0218, 0.5524, 0.5944], ["La", 0.1266, 0.2089, 0.9001], ["O", 0.8478, 0.7001, 0.1663], ["Si", 0.914, 0.2984, 0.1215], ["O", 0.413, 0.9151, 0.358], ["O", 0.6123, 0.5022, 0.4664], ["O", 0.5367, 0.8909, 0.9241], ["La", 0.4713, 0.5594, 0.2664], ["O", 0.235, 0.2517, 0.436], ["N", 0.73, 0.7861, 0.8036], ["La", 0.5344, 0.0868, 0.9792], ["O", 0.1019, 0.9968, 0.9542], ["Si", 0.6454, 0.6372, 0.4816], ["O", 0.107, 0.7883, 0.6187], ["Si", 0.406, 0.1483, 0.725], ["La", 0.0489, 0.0222, 0.1891], ["Si", 0.98, 0.9711, 0.8983], ["Si", 0.2386, 0.8148, 0.5854], ["O", 0.9364, 0.8485, 0.9409], ["O", 0.0961, 0.4218, 0.2931], ["La", 0.6871, 0.588, 0.7901], ["O", 0.8507, 0.0869, 0.5224], ["La", 0.3257, 0.0829, 0.4034], ["O", 0.3267, 0.7968, 0.6929], ["O", 0.8714, 0.5666, 0.7306], ["La", 0.735, 0.1338, 0.2541], ["O", 0.6726, 0.9441, 0.5493], ["O", 0.0861, 0.423, 0.724], ["O", 0.3348, 0.0681, 0.9982], ["N", 0.6999, 0.1618, 0.8502], ["O", 0.6058, 0.6741, 0.6097], ["La", 0.5602, 0.3017, 0.4915], ["O", 0.0443, 0.617, 0.389], ["La", 0.2834, 0.9335, 0.8485], ["O", 0.7796, 0.6481, 0.4525], ["La", 0.5837, 0.8734, 0.7033], ["La", 0.6682, 0.3987, 0.0666], ["Si", 0.149, 0.5279, 0.3654], ["O", 0.929, 0.3971, 0.5096], ["O", 0.7429, 0.5831, 0.9992], ["N", 0.781, 0.9489, 0.3398], ["La", 0.2292, 0.3178, 0.6158], ["La", 0.8677, 0.2526, 0.6368], ["N", 0.3565, 0.2001, 0.1956], ["O", 0.8901, 0.8712, 0.5287], ["O", 0.9218, 0.2443, 0.8384], ["La", 0.8067, 0.4592, 0.3637], ["O", 0.045, 0.667, 0.8479], ["O", 0.0894, 0.0593, 0.3732], ["O", 0.2487, 0.9966, 0.1988], ["O", 0.2755, 0.7909, 0.9725], ["O", 0.3778, 0.4397, 0.6718], ["La", 0.4537, 0.7151, 0.9987], ["O", 0.0222, 0.3352, 0.0457], ["La", 0.0491, 0.2564, 0.3958], ["La", 0.4106, 0.4267, 0.8706], ["O", 0.1848, 0.4845, 0.4927], ["O", 0.4196, 0.7386, 0.1949], ["O", 0.6659, 0.3018, 0.6654], ["La", 0.2689, 0.7992, 0.2976], ["O", 0.5776, 0.235, 0.1391], ["O", 0.0532, 0.198, 0.5946], ["La", 0.4059, 0.6171, 0.6217], ["O", 0.6469, 0.0012, 0.1231], ["O", 0.5301, 0.1528, 0.3413], ["O", 0.0682, 0.8276, 0.221], ["O", 0.5633, 0.7016, 0.3927], ["O", 0.6301, 0.3919, 0.8668], ["La", 0.0026, 0.4863, 0.8884], ["Si", 0.7919, 0.9649, 0.4841], ["La", 0.9143, 0.7724, 0.3413], ["Si", 0.2832, 0.1067, 0.1212], ["O", 0.1613, 0.1706, 0.0977], ["O", 0.1209, 0.5499, 0.0427], ["O", 0.4839, 0.3629, 0.3009], ["O", 0.2389, 0.3557, 0.9354], ["N", 0.8068, 0.244, 0.0437], ["O", 0.729, 0.2854, 0.3966], ["O", 0.2692, 0.1534, 0.7592], ["O", 0.4133, 0.1792, 0.5898], ["O", 0.4787, 0.6147, 0.8137], ["La", 0.9196, 0.7736, 0.7385], ["La", 0.2076, 0.3998, 0.1269], ["La", 0.0465, 0.0018, 0.5642], ["Si", 0.6222, 0.2699, 0.7935], ["O", 0.941, 0.2032, 0.2214], ["O", 0.6759, 0.55, 0.211], ["O", 0.2414, 0.9458, 0.5417], ["O", 0.4454, 0.0199, 0.7567], ["N", 0.4823, 0.2375, 0.8088], ["O", 0.882, 0.0546, 0.9504], ["La", 0.734, 0.8713, 0.9864], ["La", 0.5778, 0.8722, 0.2827], ["O", 0.9896, 0.976, 0.7633], ["O", 0.6382, 0.7451, 0.1105], ["La", 0.0941, 0.7337, 0.0289], ["Si", 0.8244, 0.182, 0.9173], ["Si", 0.7316, 0.6431, 0.1243], ["Si", 0.4826, 0.2387, 0.2401], ["O", 0.2558, 0.5747, 0.2902], ["O", 0.8517, 0.406, 0.1804], ["O", 0.4598, 0.5092, 0.0641], ["O", 0.2844, 0.7264, 0.4904]]}, "structure_after_r2scan": {"lattice_angstrom": [[11.352, -0.093, 0.093], [-0.093, 12.547, 0.026], [0.093, 0.026, 11.499]], "sites_fractional": [["La", 0.9856, 0.5273, 0.5856], ["La", 0.1374, 0.2051, 0.92], ["O", 0.8428, 0.7053, 0.136], ["Si", 0.9279, 0.2824, 0.1397], ["O", 0.4232, 0.9127, 0.3801], ["O", 0.5852, 0.5184, 0.4474], ["O", 0.5317, 0.8831, 0.9225], ["La", 0.4884, 0.5713, 0.2505], ["O", 0.2755, 0.2699, 0.4658], ["N", 0.7283, 0.7824, 0.8013], ["La", 0.5356, 0.0811, 0.9704], ["O", 0.0882, 0.0237, 0.8578], ["Si", 0.6564, 0.6314, 0.4786], ["O", 0.1368, 0.8378, 0.6878], ["Si", 0.4127, 0.1474, 0.7259], ["La", 0.0225, 0.009, 0.2426], ["Si", 0.9548, 0.9788, 0.8687], ["Si", 0.2578, 0.8377, 0.6076], ["O", 0.9467, 0.8626, 0.933], ["O", 0.1326, 0.4356, 0.3159], ["La", 0.6807, 0.5996, 0.8021], ["O", 0.8529, 0.0776, 0.5214], ["La", 0.3322, 0.0806, 0.417], ["O", 0.3676, 0.8106, 0.6956], ["O", 0.8632, 0.5791, 0.7309], ["La", 0.7164, 0.1366, 0.2562], ["O", 0.681, 0.922, 0.5171], ["O", 0.0585, 0.4179, 0.7212], ["O", 0.3273, 0.0668, 0.0035], ["N", 0.703, 0.1865, 0.8501], ["O", 0.5954, 0.6765, 0.5976], ["La", 0.5117, 0.3182, 0.4909], ["O", 0.0496, 0.618, 0.3935], ["La", 0.2768, 0.9385, 0.8491], ["O", 0.7983, 0.608, 0.4822], ["La", 0.583, 0.8709, 0.6951], ["La", 0.6832, 0.3749, 0.06], ["Si", 0.1691, 0.5445, 0.3854], ["O", 0.9213, 0.3713, 0.4986], ["O", 0.8035, 0.5365, 0.9861], ["N", 0.8081, 0.963, 0.3179], ["La", 0.2212, 0.3271, 0.6478], ["La", 0.8563, 0.2339, 0.6381], ["N", 0.3093, 0.2145, 0.1815], ["O", 0.9157, 0.8732, 0.5048], ["O", 0.9391, 0.2253, 0.8455], ["La", 0.7887, 0.4365, 0.3638], ["O", 0.0412, 0.6612, 0.8589], ["O", 0.112, 0.0746, 0.401], ["O", 0.262, 0.9963, 0.2231], ["O", 0.2536, 0.8078, 0.9891], ["O", 0.3967, 0.4355, 0.6546], ["La", 0.4303, 0.7185, 0.9862], ["O", 0.047, 0.3196, 0.0713], ["La", 0.0826, 0.264, 0.3984], ["La", 0.4119, 0.4321, 0.8679], ["O", 0.1994, 0.5141, 0.5211], ["O", 0.446, 0.7495, 0.1962], ["O", 0.6593, 0.3098, 0.6554], ["La", 0.278, 0.8069, 0.2994], ["O", 0.5502, 0.2338, 0.1161], ["O", 0.0559, 0.2049, 0.5982], ["La", 0.387, 0.6123, 0.6137], ["O", 0.6343, 0.9983, 0.127], ["O", 0.4978, 0.1736, 0.3259], ["O", 0.0625, 0.8224, 0.2414], ["O", 0.6419, 0.7067, 0.3644], ["O", 0.6282, 0.3981, 0.8635], ["La", 0.008, 0.4866, 0.9023], ["Si", 0.8112, 0.9615, 0.4677], ["La", 0.9047, 0.7467, 0.3435], ["Si", 0.2621, 0.0945, 0.1294], ["O", 0.1225, 0.1034, 0.0932], ["O", 0.1142, 0.5575, 0.0615], ["O", 0.457, 0.3748, 0.2632], ["O", 0.2251, 0.3768, 0.9131], ["N", 0.8182, 0.228, 0.0585], ["O", 0.6932, 0.2854, 0.387], ["O", 0.2687, 0.1517, 0.7499], ["O", 0.4445, 0.161, 0.5883], ["O", 0.4562, 0.611, 0.8092], ["La", 0.9311, 0.7679, 0.7361], ["La", 0.2292, 0.4282, 0.1309], ["La", 0.0588, 0.0187, 0.5962], ["Si", 0.618, 0.2815, 0.7896], ["O", 0.9421, 0.1998, 0.2503], ["O", 0.6912, 0.536, 0.1864], ["O", 0.2624, 0.9615, 0.5658], ["O", 0.4561, 0.0297, 0.7717], ["N", 0.475, 0.2436, 0.8103], ["O", 0.8602, 0.0473, 0.9473], ["La", 0.7268, 0.8551, 0.9892], ["La", 0.5924, 0.8779, 0.2998], ["O", 0.9076, 0.9677, 0.7384], ["O", 0.6439, 0.6782, 0.0241], ["La", 0.0706, 0.7325, 0.0396], ["Si", 0.8289, 0.1763, 0.9233], ["Si", 0.7518, 0.6151, 0.0873], ["Si", 0.4477, 0.2501, 0.2199], ["O", 0.2814, 0.5982, 0.3141], ["O", 0.8615, 0.3884, 0.1867], ["O", 0.4139, 0.5249, 0.0608], ["O", 0.2639, 0.7499, 0.5057]]}, "run_times": ["r²SCAN and HSE06 on the channel's crystal in our DFT code (4 atoms): 11 s on 16 vCPUs (Intel Xeon).", "melt, quench and vibrations of the glass with PET-MAD, 6 runs (103 atoms): 1,411 to 2,425 s each on 4 vCPUs (AMD EPYC).", "r²SCAN relaxation of the glass in our DFT code, 6 runs (103 atoms): 121 to 479 s each on 16 vCPUs (AMD EPYC).", "levels of the glass in our DFT code, once with HSE06 and twice with dielectric-dependent PBE0, 6 runs (103 atoms): 259 to 692 s each on 16 vCPUs (AMD EPYC, Intel Xeon).", "melt and quench of the insulator on the channel with PET-MAD, 10 runs (279 atoms): 893 to 1,565 s each on 16 vCPUs (AMD EPYC, Intel Xeon).", "r²SCAN relaxation of the stack in our DFT code, 10 runs (369 atoms): 496 to 1,208 s each on 16 vCPUs (AMD EPYC, Intel Xeon)."]}